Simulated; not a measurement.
{"formula": "LaO(NO3)", "space_group": "Pcca", "property": "band gap", "method": {"name": "HSE06, without phonons or spin–orbit coupling, but for the values that name the coupling", "program": "our DFT code"}, "notes": ["The nitrate ion also absorbs light near 4.1 eV, by an excitation within the ion, which a band gap leaves out (in water at 303 nm: Holliman et al., 2017, Sci. Rep. 7, 11105).", "HSE06's band edges were sought on its k-mesh, at points where the ground state's bands lie at or near their edges, and where its own levels pointed to a narrower gap. So a place that symmetry doesn't fix is usually taken from those bands, and is only rough.", "Coordinates of k are in the reciprocal axes of the conventional cell.", "The remaining notes are on the crystal's structure and ground state.", "Only estimates put some other structures of this formula higher, so one may still be lower. They rest partly on a stored DFT result in VASP's r²SCAN+rVV10, shifted by a fit to the scale of our DFT code's r²SCAN+rVV10, and partly on a structure that a learned potential relaxed, and DFT didn't."], "structure": {"cell": {"a": 5.818, "b": 9.024, "c": 5.817}, "sites": [["La", "4c", 0, 0.1353, 0.25], ["N", "4c", 0, 0.6287, 0.25], ["O", "4c", 0, 0.4954, 0.25], ["O", "4d", 0.25, 0, 0.0107], ["O", "8f", 0.1303, 0.2965, 0.8835]], "relaxed_in": "r²SCAN+rVV10", "starting_structure": "a guess, made by putting other elements into another crystal's structure, and relaxing or resizing it with learned potentials"}, "values": {"band_gap_eV": 4.61, "gap_type": "indirect, but nearly direct", "valence_top_at": "zone-boundary point k = (0, 0.5, 0.5)", "conduction_bottom_at": "near k = (0.3, 0, 0)", "least_direct_gap_eV": 4.64, "least_direct_gap_at": "near k = (0.33, 0, 0)", "band_gap_with_spin_orbit_eV": 4.6}, "ground_state": {"method": "r²SCAN+rVV10", "program": "our DFT code", "energy_above_hull_meV_per_atom": 0, "band_gap_eV": 3.34, "magnetic_order": "none"}, "notes_on_the_results": {"notes": ["The gap with spin–orbit coupling is HSE06's, less the 0.01 eV that the coupling takes from the gap in r²SCAN on this structure."], "on_the_method": {"known_error": "In our tests on crystals other than halides to which it gave 4 to 6 eV, HSE06 missed 14 measured band gaps by 0.4 eV on average, nearly always too narrow, and 28 edges of absorption by as much, either way."}}, "run_times": {"this_property": ["Our DFT code, HSE06 single point with band energies (24 atoms, 18 k-points, bands at 10 k-points): 22 s on 16 vCPUs (AMD EPYC).", "Our DFT code, r²SCAN single point (24 atoms, 36 k-points): 9 s on 4 vCPUs (AMD EPYC).", "Our DFT code, r²SCAN single point (24 atoms, 150 k-points): 9 s on 16 vCPUs (AMD EPYC).", "Our DFT code, r²SCAN single point with band energies (24 atoms, 36 k-points, bands at 74 k-points): 11 s on 16 vCPUs (AMD EPYC).", "Our DFT code, r²SCAN single point with band energies (24 atoms, 36 k-points, bands at 18 k-points): 17 s on 4 vCPUs (AMD EPYC).", "Our DFT code, r²SCAN+SOC single point with band energies (24 atoms, 36 k-points, with a search for the band edges over many further k-points): 25 s on 16 vCPUs (AMD EPYC).", "Together these used 20 vCPU-minutes.", "Of these, the runs added for a study of the band edges with spin–orbit coupling (methods run: r²SCAN, r²SCAN+SOC) used 14 vCPU-minutes.", "A calculation may also rest on runs that weren't added for it."]}}